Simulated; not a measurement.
{"formula": "SrAl2Ge2", "space_group": "P-3m1", "property": "orbital make-up of the electronic states", "method": {"name": "r²SCAN, with Löwdin's projections of the states", "program": "our DFT code", "known_error": "In our tests on 61 crystals, our DFT code and VASP agreed within 0.05 eV on a centre and 1 point on a share nine times in ten, but another choice of orbitals often changes a share by 10 to 60% of itself, and typically moves a centre by 0.1 eV, or by 0.3 for an early metal's d and 0.7 for a metal's p."}, "notes": ["Our DFT code projects the states on free atoms' orbitals, made orthogonal by Löwdin's method, and our own script averages over energy, so counts and shares are approximate.", "A shell's centre is the mean energy of the middle 80% of its filled states, over all its element's atoms, and its marks are the means around their 10% and 90% points. Its count includes its share of the bonds, so a formally empty shell has one too.", "Energies are from the Fermi level, and states are counted down to −17 eV. A shell may have gaps between its marks, so its centre is a mean and needn't be a level. Weight in a distant band can pull a mark far out, and the centre too.", "Densities of states are of both spins, and are converged to about 5%, except beside narrow peaks and in dips. Those at the Fermi level are averaged over about 0.1 eV, so beside a steep edge they take in its tail.", "The rest of the states lies in shells that aren't named, such as most elements' outer s, or in no orbital, as between the atoms. Most metals' empty p shells aren't projected on, so their neighbours' counts and shares take in part of that weight.", "The empty d shell of Sr is projected on for the shares, and not for the counts.", "The d shell of Sr is wide enough to take in part of the neighbours' states, so its weight at the Fermi level can be too high."], "caution": "The crystal's structure or ground state is in some doubt; see the notes after the results.", "values": {"filled_shells": {"Al 3p": {"electrons_per_atom": 1.9, "centre_eV": -4.59, "lower_mark_eV": -9.7, "upper_mark_eV": -1.6}, "Ge 4s": {"electrons_per_atom": 1.4, "centre_eV": -8.7, "lower_mark_eV": -10.6, "upper_mark_eV": -4.1}, "Ge 4p": {"electrons_per_atom": 3.5, "centre_eV": -2.76, "lower_mark_eV": -5.5, "upper_mark_eV": -1.0}}, "states_at_the_fermi_level_per_eV_per_atom": 0.05, "mean_states_per_eV_per_atom_in_ranges_from_the_fermi_level": {"−1.5 to 0 eV": 0.3, "−0.3 to 0 eV": 0.045, "0 to 0.3 eV": 0.066, "0 to 1.5 eV": 0.24}, "shares_at_the_fermi_level_percent": {"Ge 4p": 41, "Sr 4d": 20, "Al 3p": 17, "Ge 4s": 5, "the rest": 18}, "states_at_the_fermi_level_per_eV_per_atom_of_its_element": {"Sr 4d": 0.049, "Al 3p": 0.02, "Ge 4s": 0.006, "Ge 4p": 0.051}}, "structure": {"cell": {"a": 4.226, "c": 7.47}, "sites": [["Sr", "1a", 0, 0, 0], ["Al", "2d", "1/3", "2/3", 0.3763], ["Ge", "2d", "1/3", "2/3", 0.7266]], "relaxed_in": "r²SCAN", "starting_structure": "a calculated one from the Materials Project"}, "ground_state": {"method": "r²SCAN", "program": "our DFT code", "energy_above_hull_meV_per_atom": 0, "magnetic_order": "none"}, "notes_on_the_results": {"notes": ["Within 1.5 eV of the Fermi level the density of states, per eV and atom and averaged over about 0.1 eV, is highest (0.71) at the lower end of that range. Within 1.5 eV of the Fermi level it is lowest (0.032) at −0.05 eV.", "The remaining notes are on the crystal's structure and ground state.", "Learned potentials relaxed some other structures of this formula and put them higher, and DFT didn't calculate them, so one may still be lower.", "The ground state's bands, in r²SCAN, touch or overlap only slightly, and that functional can close a real gap."]}, "run_times": {"this_property": ["Our DFT code, r²SCAN single point with density of states, 2 runs (5 atoms, 500 k-points, 2,916-point k-mesh for the density of states): 30 to 32 s each on 4 vCPUs (Intel Xeon).", "Of these, the runs added for the analysis of the shells used 2.1 vCPU-minutes.", "Of these, the runs added for the analysis of the Fermi level used 2.0 vCPU-minutes."]}}